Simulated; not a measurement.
{"stack_from_the_bottom_up": "Ir(111) | about 7.5 B atoms per nm² | Ir(111)", "subject": "The electrical resistance and the adhesion of a join that holds foreign atoms, such as an etch, a precursor or the air leaves, as at the floor of a via in a chip's wiring.", "series": ["Conductors on both sides of about 7.5 B atoms per nm² (what changes is the conductor)", "B between two crystals of Ir(111) (what changes is its amount)", "About 7.5 foreign atoms per nm² between two crystals of Ir(111) (what changes is their element)"], "method": {"structure": "Plane-wave PAW r²SCAN in our DFT code, at 0 K, with a smooth cutoff centred on 570 eV and no spin–orbit coupling. The slab has 94 atoms and 58 Å², with vacuum beyond it and a dipole correction. Its crystals share one plane lattice, at which each bulk was relaxed along the normal. Each lead's outer planes keep that bulk's spacing, and the upper ones move as one block. The rest was relaxed with 12 k-points in the plane and 0.2 eV of Gaussian smearing, without spin.", "search": "The learned potentials PET-MAD-XS and PET-MAD proposed forms, in 810 relaxations and short anneals. Those varied each crystal's translation and twin, the foreign atoms' places, and the number of each lead's atoms at its face (by whole formula units), which come from or go to its bulk. 4 of 4 independent searches ended within 0.01 J/m² of PET-MAD's lowest. r²SCAN relaxed 15 forms, and the lowest that kept both leads' crystals whole is given. The faces, their orientation and the repeat were chosen, and the foreign atoms were kept at the join and from forming a gas's molecules, so their loss wasn't tried.", "resistance": "Landauer transmission at zero bias between two semi-infinite perfect crystals, from plane-wave PAW DFT in our DFT code, in r²SCAN, PBEsol, LAK (the meta-GGA of Lebeda, Aschebrock and Kümmel) and PBEsol+SOC (with spin–orbit coupling), all on one structure. The junction's potential comes from a slab of 184 atoms, with about 15 Å or more of each crystal, k-points that span 38 Å or more, a Gaussian smearing of 0.1 eV and no search for lower electronic states. Each crystal's potential comes from a bulk run of its own. The plane waves fade out smoothly around 570 eV in r²SCAN, 330 eV in PBEsol, 570 eV in LAK and 330 eV in PBEsol+SOC. The conductance per area, G, is averaged over the electrons' energies at 300 K, with the atoms at rest, and is summed over 100 inequivalent k-points in r²SCAN, on a fixed mesh of 14×14. With G₁ and G₂ the perfect crystals' ballistic conductances, the specific resistance is 1/G − (1/G₁ + 1/G₂)/2, a formula that takes the arriving electrons' directions to be randomised. 1 fΩ m² is 10⁻¹⁵ Ω m².", "adhesion": "The work of separation is the least that was found for a cut at the join, with the foreign atoms free to take any place on either face, so a fast crack may need more. The leads' atoms only relax after each such move, though that can rebuild a face. None comes from or goes to the bulk on parting, so the faces keep any vacancies of the join. The potentials relaxed 689 partings, and r²SCAN their best 6. Those came from two independent searches, whose works agreed within 0.01 J/m². They tried other places for the foreign atoms only in cuts that ran among them or within about a plane of the nearest, though then from any depth, and only relaxed the other cuts. Each half keeps the stack's plane lattice, and was shaken and relaxed by r²SCAN, with no other search for reconstructions. The energies are single points with 28 k-points and 0.15 eV of smearing, extrapolated to none, each with a search for lower electronic states, which tries other magnetic orders in r²SCAN only. PBEsol and RPBE use r²SCAN's structures, scaled evenly to their own mean volume of the two leads."}, "checks_and_errors": {"resistance": "This method missed its lab check. On sharp joins of 27 pairs of elemental metals, the main method differed from the resistances measured in cold, mostly sputtered multilayers by a factor of 1.8 on average, with 16 too high, and several off by over threefold. A magnet counted by a quarter of the sum of its two spins' resistances. Without the 4 pairs that mix most in those samples the mean factor was 1.6. Where two pairs' measurements differ by over 75%, it ordered them rightly 83% of the time. Through a layer of h-BN it was many orders of magnitude under the one measurement, whose transferred sheet may not have been in clean contact. We found no usable measurement for a conducting liner, a residue or a compound's join. As a second code, SIESTA with TBtrans repeated 88 of our smaller junctions in PBEsol, on the same structures and by the same formula. Of those, 53 had a liner or residue, and 81 were drawn at random. It gave no result on 2 more. It hadn't finished 2 more. Our DFT code's whole resistance differed from SIESTA's by a median 1.9%, and by at most 17%.", "adhesion": "Works of adhesion missed our lab check, on 12 similar pairs, nearly all with Cu. Clean cells at 0 K differed from the measurements, most of which were made hot, by 99% of their size on average (10 too high).", "our_tests_of_these_stacks": "In 12 stacks, longer leads with refined k-points moved the resistance by under 4%, but by 9% through graphene. In eight, denser k-points moved the work by under 1%. The structure is far less sure. Nearly tied forms have differed twofold in resistance. In ten such joins a repeat of 1.6 to 2 times the area, with nearly the same amount, changed the resistance by a median 11% and by up to 33%. It changed the work by a median 11% and by up to 43%, except that the weakest join's doubled. Those changes include any misses of the searches. In 12 drawn at random, a search of twice the effort from another seed ended over 0.01 J/m² lower twice and higher twice, by up to 0.09 J/m² (about 4% of a typical work). ", "limits": "A join with foreign atoms is in the lowest form that was found with the conductors' faces free to rearrange, and not as a process would leave it. Leads of one conductor are aligned or twinned, so their clean join has no ordinary grain boundary and little or no resistance, whereas two conductors' has its own. The repeat is too small for wide islands. Semilocal functionals can make an oxide or a halide conduct too well."}, "layers_in_r²SCAN": {"lower Ir": {"crystal": "fcc", "surface_cells": 9, "principal_strains_in_the_plane_percent": [0.0, 0.0], "strain_along_the_normal_percent": 0.0}, "B": {"atoms": {"B": 4}, "atoms_per_nm2": 6.9, "range_of_their_heights_A": 0.0}, "upper Ir": {"crystal": "fcc", "surface_cells": 9, "principal_strains_in_the_plane_percent": [0.0, 0.0], "strain_along_the_normal_percent": 0.0, "least_angle_between_its_closest_rows_and_those_of_the_crystal_below_deg": 0, "orientation": "the lower lead's, turned by 180° about the normal"}, "the_conductor's_atoms_at_the_join_beyond_two_perfect_faces": 0}, "resistance": {"by_method": {"r²SCAN": {"specific_resistance_fOhm_m2": 0.766, "conductance_per_fOhm_m2": 0.7729, "perfect_crystal's_ballistic_conductance_per_fOhm_m2": 1.9, "percent_of_channels_reflected": 59.2, "change_in_the_resistance_on_every_other_k_point_percent": -1.0}, "PBEsol": {"specific_resistance_fOhm_m2": 0.699, "conductance_per_fOhm_m2": 0.8151, "perfect_crystal's_ballistic_conductance_per_fOhm_m2": 1.9, "percent_of_channels_reflected": 57.0, "change_in_the_resistance_on_every_other_k_point_percent": -2.6}, "LAK": {"specific_resistance_fOhm_m2": 0.843, "conductance_per_fOhm_m2": 0.7244, "perfect_crystal's_ballistic_conductance_per_fOhm_m2": 1.86, "percent_of_channels_reflected": 61.1, "change_in_the_resistance_on_every_other_k_point_percent": -2.1}, "PBEsol+SOC": {"specific_resistance_fOhm_m2": 0.736, "conductance_per_fOhm_m2": 0.7765, "perfect_crystal's_ballistic_conductance_per_fOhm_m2": 1.81, "percent_of_channels_reflected": 57.1, "change_in_the_resistance_on_every_other_k_point_percent": -0.3}}, "range_across_methods_as_percent_of_their_mean": 18.9, "what_it_adds_to_a_via_of_10_by_10_nm_in_r²SCAN_ohm": 7.66}, "adhesion": {"the weakest cut": {"work_of_separation_J_m2": {"r²SCAN": 4.71, "PBEsol": 5.0, "RPBE": 3.92}, "B_atoms_on_each_half": {"lower": 2, "upper": 2}, "outer_layers_of_each_relaxed_half_ending_at_its_face": {"lower": "9 Ir / 9 Ir / 2 B", "upper": "9 Ir / 9 Ir / 2 B"}, "work_functions_of_the_parted_faces_in_r²SCAN_eV": {"lower half": 5.52, "upper half": 5.52}}}, "other_low_forms": [{"r²SCAN_energy_over_the_given_form_J_m2": 0.043, "r²SCAN_specific_resistance_fOhm_m2": 0.716}, {"r²SCAN_energy_over_the_given_form_J_m2": 0.049, "r²SCAN_specific_resistance_fOhm_m2": 0.739}], "with_copper_for_comparison": {"Cu(111) | about 7.5 B atoms per nm² | Cu(111)": {"specific_resistance_fOhm_m2": {"r²SCAN": 0.353, "PBEsol": 0.345, "LAK": 0.369}, "work_of_separation_J_m2": {"r²SCAN": 2.71, "PBEsol": 2.92, "RPBE": 1.92}, "notes": ["On parting, 10 Cu of the leads moved by over 1 Å (up to 1.4), and the work includes whatever that rebuilding gains."]}}, "bonds_and_charges_in_r²SCAN": {"B": {"its_atoms": {"B": {"atoms": 4, "mean_bader_charge_e": 0.39}}, "their_neighbours": {"B-B": {"shortest_A": 2.78}, "B-Ir": {"shortest_A": 2.11, "within_2.7_A": {"for_each_atom": 6.0, "mean_A": 2.13}}}, "the_leads'_atoms_that_it_touches_beyond_that_range": {"Ir": {"atoms": 18, "mean_bader_charge_e": -0.09}}}, "the leads' deeper relaxed planes": {"lower Ir": {"Ir": {"atoms": 18, "mean_bader_charge_e": 0.0}}, "upper Ir": {"Ir": {"atoms": 18, "mean_bader_charge_e": 0.0}}}, "net_bader_charge_e_per_nm2": {"B": 2.7}}, "notes": ["From the bottom up, the repeat's layers of atoms around the B are 9 Ir / 9 Ir / 4 B / 9 Ir / 9 Ir, with 2.2, 1.4, 1.4 and 2.2 Å between their mean heights. The plane there that the fewest bonds between the leads' atoms cross has 33% as many as in the lower crystal, counting a bond as fading from 2.8 to 3.13 Å."], "structure": {"about": "The relaxed slab. Its first 18 atoms and its next 18 are perfect crystal, which the lower and the upper lead continue.", "cell_A": [[8.1564, 0.0, 0.0], [-4.0782, 7.0637, 0.0], [0.0, 0.0, 34.0]], "atoms_A": [["Ir", 2.719, 3.139, 8.72], ["Ir", 1.359, 5.494, 8.72], ["Ir", 4.078, 0.785, 8.72], ["Ir", 5.438, 3.139, 8.72], ["Ir", 4.078, 5.494, 8.72], ["Ir", 6.797, 0.785, 8.72], ["Ir", 0.0, 3.139, 8.72], ["Ir", -1.359, 5.494, 8.72], ["Ir", 1.359, 0.785, 8.72], ["Ir", 1.359, 3.924, 6.5], ["Ir", 0.0, 6.279, 6.5], ["Ir", 2.719, 1.57, 6.5], ["Ir", 4.078, 3.924, 6.5], ["Ir", 2.719, 6.279, 6.5], ["Ir", 5.438, 1.57, 6.5], ["Ir", -1.359, 3.924, 6.5], ["Ir", -2.719, 6.279, 6.5], ["Ir", 0.0, 1.57, 6.5], ["Ir", 1.359, 0.785, 24.812], ["Ir", -1.359, 5.494, 24.812], ["Ir", 0.0, 3.139, 24.812], ["Ir", 6.797, 0.785, 24.812], ["Ir", 4.078, 5.494, 24.812], ["Ir", 5.438, 3.139, 24.812], ["Ir", 4.078, 0.785, 24.812], ["Ir", 1.359, 5.494, 24.812], ["Ir", 2.719, 3.139, 24.812], ["Ir", 0.0, 1.57, 27.032], ["Ir", -2.719, 6.279, 27.032], ["Ir", -1.359, 3.924, 27.032], ["Ir", 5.438, 1.57, 27.032], ["Ir", 2.719, 6.279, 27.032], ["Ir", 4.078, 3.924, 27.032], ["Ir", 2.719, 1.57, 27.032], ["Ir", 0.0, 6.279, 27.032], ["Ir", 1.359, 3.924, 27.032], ["Ir", 6.837, 0.757, 15.376], ["Ir", 5.474, 3.145, 15.366], ["Ir", 4.052, 5.521, 15.367], ["Ir", 1.361, 0.832, 15.376], ["Ir", -0.046, 3.116, 15.376], ["Ir", -1.308, 5.472, 15.378], ["Ir", 4.03, 0.749, 15.379], ["Ir", 2.704, 3.104, 15.366], ["Ir", 1.352, 5.549, 15.378], ["Ir", 5.431, 1.565, 13.121], ["Ir", 4.075, 3.923, 13.126], ["Ir", 2.712, 6.277, 13.152], ["Ir", -0.003, 1.568, 13.152], ["Ir", -1.36, 3.925, 13.152], ["Ir", -2.718, 6.275, 13.12], ["Ir", 2.717, 1.564, 13.152], ["Ir", 1.355, 3.926, 13.12], ["Ir", -0.003, 6.277, 13.149], ["Ir", 4.077, 2.352, 10.92], ["Ir", 2.715, 4.708, 10.92], ["Ir", 5.436, 0.0, 10.912], ["Ir", -1.362, 2.352, 10.92], ["Ir", -2.72, 4.709, 10.92], ["Ir", 0.0, -0.002, 10.919], ["Ir", 1.356, 2.354, 10.919], ["Ir", -0.002, 4.709, 10.912], ["Ir", 2.717, -0.002, 10.913], ["Ir", 1.352, 5.549, 18.154], ["Ir", 2.704, 3.104, 18.166], ["Ir", 4.031, 0.749, 18.153], ["Ir", -1.308, 5.472, 18.154], ["Ir", -0.046, 3.116, 18.156], ["Ir", 1.361, 0.832, 18.156], ["Ir", 4.052, 5.52, 18.165], ["Ir", 5.474, 3.145, 18.166], ["Ir", 6.837, 0.757, 18.156], ["Ir", -0.003, 6.277, 20.383], ["Ir", 1.356, 3.926, 20.412], ["Ir", 2.717, 1.564, 20.38], ["Ir", -2.718, 6.275, 20.412], ["Ir", -1.36, 3.925, 20.38], ["Ir", -0.003, 1.568, 20.38], ["Ir", 2.712, 6.277, 20.38], ["Ir", 4.075, 3.922, 20.407], ["Ir", 5.431, 1.565, 20.412], ["Ir", 2.717, -0.002, 22.619], ["Ir", -0.001, 4.708, 22.621], ["Ir", 1.356, 2.354, 22.614], ["Ir", 0.0, -0.002, 22.614], ["Ir", -2.72, 4.709, 22.612], ["Ir", -1.362, 2.352, 22.613], ["Ir", 5.436, -0.001, 22.62], ["Ir", 2.715, 4.708, 22.612], ["Ir", 4.077, 2.351, 22.612], ["B", 1.298, 3.952, 16.766], ["B", -2.668, 6.313, 16.766], ["B", 4.076, 3.921, 16.766], ["B", 5.439, 1.503, 16.766]]}, "run_times": ["r²SCAN relaxation of a bulk crystal, in our DFT code (1 atoms): 6 s on 8 vCPUs (AMD EPYC).", "r²SCAN relaxation of the bulk crystals on their common plane lattice, in our DFT code (1 atoms): 10 s on 8 vCPUs (AMD EPYC).", "search for the stack's forms with the learned potentials PET-MAD-XS and PET-MAD, 4 runs (94 atoms): 880 to 1,670 s each on 16 vCPUs (AMD EPYC, Intel Xeon).", "r²SCAN relaxation of the stack, in our DFT code, 15 runs (91 to 94 atoms): 13 to 34 s each on one H200.", "r²SCAN single point of a strained bulk crystal, in our DFT code (1 atoms): 11 s on 8 vCPUs (AMD EPYC).", "r²SCAN single point, in our DFT code, 5 runs (47 to 94 atoms): 49 to 64 s each on one H200.", "search for the weakest cut with the learned potentials PET-MAD-XS and PET-MAD, 2 runs (94 atoms): 163 to 170 s each on 16 vCPUs (AMD EPYC).", "r²SCAN relaxation of one of the parted halves, in our DFT code, 12 runs (46 to 48 atoms): 9 to 15 s each on one H200.", "PBEsol relaxation of a bulk crystal, in our DFT code (1 atoms): 5 s on 8 vCPUs (AMD EPYC).", "PBEsol single point, in our DFT code, 3 runs (47 to 94 atoms): 18 to 27 s each on one H200.", "RPBE relaxation of a bulk crystal, in our DFT code (1 atoms): 5 s on 8 vCPUs (AMD EPYC).", "RPBE single point, in our DFT code, 3 runs (47 to 94 atoms): 17 to 43 s each on one H200.", "r²SCAN transmission in our DFT code, 3 runs (184 atoms): 101 to 108 s each on one H200.", "PBEsol transmission in our DFT code (184 atoms): 79 s on one H200.", "LAK transmission in our DFT code (184 atoms): 105 s on one H200.", "PBEsol+SOC transmission in our DFT code (184 atoms): 397 s on one H200."]}